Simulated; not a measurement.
{"formula": "Rb2Li14Pb3O14", "space_group": "Immm", "property": "point defect", "of": {"defect": "Pb on Li's site", "site": ["Li", "16o", 0.2273, 0.344, 0.1345]}, "method": {"name": "HSE06 supercell at one k-point, with the atoms held where r²SCAN left them after a search in PBEsol, and corrected for its size", "program": "VASP 6.6.1, with our DFT code for the band gap and the permittivities, and pydefect 0.10.1 for the correction"}, "notes": ["Only the nearest neighbours are listed, so longer bonds may be left out.", "In such a compound of Pb, HSE06's gap may be too wide as well as too narrow, and the levels' depths err with it.", "The remaining notes are on the crystal's structure and ground state.", "The gap in r²SCAN is typically 20 to 30% too narrow, by our tests."], "caution": "Some of these results are doubtful; see the notes after them.", "structure": {"cell": {"a": 7.27, "b": 7.958, "c": 12.837}, "sites": [["Rb", "4e", 0.2671, 0, 0], ["Li", "4g", 0, 0.3421, 0], ["Li", "8l", 0, 0.3547, 0.2688], ["Li", "16o", 0.2273, 0.344, 0.1345], ["Pb", "2c", 0.5, 0.5, 0], ["Pb", "4i", 0, 0, 0.228], ["O", "4f", 0.2048, 0.5, 0], ["O", "8l", 0, 0.187, 0.3728], ["O", "8l", 0, 0.2184, 0.1289], ["O", "8m", 0.2915, 0, 0.2497]], "relaxed_in": "r²SCAN", "starting_structure": "a calculated one from the Materials Project"}, "values": {"host_band_gap_eV": 3.42, "stable_charges": null, "transition_levels": [{"charges": "+3/+1", "above_valence_band_eV": 1.42, "below_conduction_band_eV": 2.0}, {"charges": "+1/0", "above_valence_band_eV": null, "below_conduction_band_eV": null}]}, "ground_state": {"method": "r²SCAN", "program": "our DFT code", "energy_above_hull_meV_per_atom": 0, "magnetic_order": "none"}, "notes_on_the_results": {"notes": ["Charges from +3 to +1 were calculated, in a supercell of 132 atoms whose images lie 10.8 Å apart. There, at one mean-value k-point, away from Γ, VASP relaxed 13 defect structures with PBEsol, and then, with r²SCAN, the best at each charge that the defect held. A relaxation stops, often at its first step in the second functional, once it is predicted to gain under 4 meV more in the first or 8 meV in the second, and that gain is counted. One that runs out of steps may have up to 50 meV left. The size correction (after Kumagai and Oba) uses a static permittivity of 8.5 to 14.4 by axis. Of three sites it is on the one that is lowest at a charge of +3, by 0.19 and 1.05 eV in PBEsol. Its other charges were started only there, and on another site its levels may differ.", "VASP then ran HSE06 on three of the defect's structures and on the perfect cell, with the atoms held. Those are the states that were stable in r²SCAN or might become so, and the hybrid hasn't tested any other charge. The valence-band top is the perfect cell's highest level, moved by r²SCAN's step from its k-point to the true top, and the gap of 3.4 eV is HSE06's by our DFT code. These values leave out spin–orbit coupling, which widens the ground state's gap by 0.02 eV.", "The study in r²SCAN has these doubts. No charge more negative than +1 was calculated. The defect may rearrange again to take more carriers, so which of those are stable isn't known. The hybrid ran only on its structures, so a level beside a charge of 0 isn't settled here either.", "As the Fermi level rises through the gap, the defect's charge seems to go from +3 to +1, then 0. (+3/+1) lies 1.42 eV above the valence-band top and 2.00 eV below the conduction-band bottom. It takes more than one electron at once (negative U), and there the charge +2 lies 0.10 eV higher. (+1/0) isn't settled: at a charge of 0, its electron might trap itself in so polar a crystal, and no distortion that would trap it was calculated. It isn't known whether the defect can turn negative.", "Counting from the valence-band top, the study from r²SCAN's energies, in the same gap, has (+3/+1) at 1.33 eV; (+1/0) not settled. Not all of that study's levels are settled.", "At a charge of +3, it has 5 O at 2.08 to 2.23 Å, where Li had 4 O at 1.93 to 2.13 Å, and lies 0.4 Å off the site. At a charge of +1, it has 5 O at 2.29 to 2.54 Å and 2 Li at 2.60 to 2.79 Å, where Li had 4 O at 1.93 to 2.13 Å and 2 Li at 2.39 to 2.82 Å, and lies 0.8 Å off the site, and one Rb atom has moved 0.7 Å away from the defect's site.", "At a charge of +3 at least one starting structure didn't settle, or rearranged the whole cell, and is left out."], "on_the_method": {"known_error": "This sort of defect wasn't checked systematically, but donors' levels deeper than 0.1 eV were 0.3 eV from measured ones on average, and anion vacancies' 0.5 eV."}}, "run_times": {"this_property": ["Our DFT code, r²SCAN single point (33 atoms, 32 k-points): 19 s on 4 vCPUs (AMD EPYC).", "Our DFT code, HSE06 single point with band energies (33 atoms, 32 k-points, bands at 2 k-points): 2.3 min on 16 vCPUs (AMD EPYC).", "Our DFT code, r²SCAN single point with band energies (33 atoms, 4×4×4 k-mesh, bands at 4 k-points): 7 s on 16 vCPUs (AMD EPYC).", "Our DFT code, r²SCAN DFPT Γ-point phonons, permittivity and Born charges with their ground state (33 atoms, 48 k-points, further k-points of its own for the field's response): 89 s on 16 vCPUs (AMD EPYC).", "pydefect, finite-size charge corrections, 18 runs: 2 to 3 s each on 4 vCPUs (AMD EPYC), summing to 44 s.", "Its runs, timed or not, include those on the perfect crystal, and the semilocal search for the defect's structures."]}}